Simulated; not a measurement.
{"formula": "Ca2Ag3InGa4", "space_group": "P-4m2", "property": "Bader charges", "method": {"name": "r²SCAN, with Bader's analysis of the density", "program": "our DFT code", "known_error": "In our tests on over 100 crystals, our DFT code's and VASP's mean charges of an element differed by 0.01 e in the median, and by about 0.3 e at most, in perchlorates, where our DFT code's match a calculation with all the electrons."}, "notes": ["Sites are numbered by element in the order of the structure's list, and are given only where an element's atoms differ by 0.05 e or more.", "A Bader charge is not an oxidation state: in a salt it's usually smaller, and in an alloy it also counts how the atoms share the space.", "Our own script averages the atoms' charges, and gives any maximum of the density on a bond between two like atoms of a non-metal or metalloid to those atoms.", "Electrons between the atoms, as in an electride, count as an atom's unless the density has a maximum there."], "values": {"mean_charges_e": {"Ca": 1.43, "Ag": -0.72, "In": -0.01, "Ga": -0.17}, "charges_of_unlike_sites_e": {"Ag1": -0.52, "Ag2": -0.83, "Ga1": 0.02, "Ga2": 0.03, "Ga3": -0.36}, "mean_basin_volumes_Å3": {"Ca": 15.1, "Ag": 24.4, "In": 23.5, "Ga": 21.0}}, "structure": {"cell": {"a": 4.277, "c": 11.535}, "sites": [["Ca", "2g", 0, 0.5, 0.2555], ["Ag", "1a", 0, 0, 0], ["Ag", "2g", 0, 0.5, 0.6346], ["In", "1b", 0.5, 0.5, 0], ["Ga", "1c", 0.5, 0.5, 0.5], ["Ga", "1d", 0, 0, 0.5], ["Ga", "2g", 0, 0.5, 0.8532]], "relaxed_in": "r²SCAN", "starting_structure": "a calculated one from the Alexandria database"}, "ground_state": {"method": "r²SCAN", "program": "our DFT code", "energy_above_hull_meV_per_atom": 67, "magnetic_order": "none"}, "run_times": {"this_property": ["Our DFT code, r²SCAN single point with Bader charges (10 atoms, 384 k-points): 35 s on 4 vCPUs (AMD EPYC)."]}}